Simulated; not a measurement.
{"formula": "NaCuZnF6", "space_group": "P-31c", "property": "Bader charges", "method": {"name": "r²SCAN, with Bader's analysis of the density", "program": "our DFT code", "known_error": "In our tests on over 100 crystals, our DFT code's and VASP's mean charges of an element differed by 0.01 e in the median, and by about 0.3 e at most, in perchlorates, where our DFT code's match a calculation with all the electrons."}, "notes": ["A Bader charge is not an oxidation state: in a salt it's usually smaller, and in an alloy it also counts how the atoms share the space.", "Our own script averages the atoms' charges, and gives any maximum of the density on a bond between two like atoms of a non-metal or metalloid to those atoms.", "The remaining notes are on the crystal's structure and ground state.", "r²SCAN can choose the wrong magnetic order, or give one to a crystal that really has none."], "caution": "The crystal's structure or ground state is in some doubt; see the notes after the results.", "structure": {"cell": {"a": 5.174, "c": 9.628}, "sites": [["Na", "2b", 0, 0, 0], ["Cu", "2c", "1/3", "2/3", 0.25], ["Zn", "2d", "2/3", "1/3", 0.25], ["F", "12i", 0.0198, 0.3719, 0.1411]], "relaxed_in": "r²SCAN", "starting_structure": "a calculated one from the Alexandria database"}, "values": {"mean_charges_e": {"Na": 0.92, "Cu": 1.75, "Zn": 1.52, "F": -0.7}, "mean_basin_volumes_Å3": {"Na": 8.4, "Cu": 7.0, "Zn": 8.7, "F": 14.6}}, "ground_state": {"method": "r²SCAN", "program": "our DFT code", "energy_above_hull_meV_per_atom": 0, "magnetic_order": "ferromagnetic", "kind_of_order_is_decided_in_this_method": false}, "notes_on_the_results": {"notes": ["The remaining notes are on the crystal's structure and ground state.", "The magnetic order is undecided, since the lowest states are too close to rank with confidence.", "Without a U, the gap in r²SCAN of a compound with moments on an open d shell can be several times too narrow."]}, "run_times": {"this_property": ["Our DFT code, r²SCAN single point with Bader charges (18 atoms, 196 k-points, spin-polarised): 20 s on 16 vCPUs (Intel Xeon)."]}}